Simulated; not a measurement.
{"formula": "AlSb", "space_group": "F-43m", "property": "relaxed structure and ground state", "method": {"name": "PBE", "program": "VASP 6.6.1", "in_general": "The crystal is relaxed with density functional theory in VASP, a plane-wave PAW code, using PBE, a GGA functional, with spin. DFT starts from a learned potential's guess (PET-MAD or PET-OMat) where that lies near the starting structure, and from the starting structure too where the guess goes far. A few collinear magnetic orders are tried wherever a moment survives, and the relaxation keeps the starting symmetry unless such an order lowers it. All this is at 0 K, for perfectly ordered crystals, without zero-point energy, spin–orbit coupling, a Hubbard U or long-range dispersion forces. VASP gives the energies, forces and stresses, and our own optimiser moves the atoms and the cell, with the stress corrected for the finite cutoff."}, "values": {"volume_Å3_per_atom": 30.15, "density_g_per_cm3": 4.1, "formation_energy_eV_per_atom": -0.17, "band_gap_eV": 1.23, "least_direct_gap_eV": 1.27, "magnetic_order": "none"}, "structure": {"cell": {"a": 6.225}, "sites": [["Al", "4a", 0, 0, 0], ["Sb", "4c", 0.25, 0.25, 0.25]], "relaxed_in": "PBE", "starting_structure": "a measured one from the Crystallography Open Database", "before_relaxation": {"space_group": "F-43m", "cell": {"a": 6.126}, "sites": [["Al", "4a", 0, 0, 0], ["Sb", "4c", 0.25, 0.25, 0.25]]}}, "measured": ["Measured at an unlisted temperature: a = 6.135 Å (Wyckoff, Crystal Structures, volume 1, 1963; COD 9008832). The relaxed volume is 4.5% larger.", "The calculation began from the structure of COD 1010152 (Owen and Preston, Proceedings of the Physical Society of London, 1923, doi:10.1088/1478-7814/36/1/339)."], "notes_on_the_results": {"notes": ["Relaxed AlSb: space group F-43m, 2 atoms in the primitive cell, 30.15 Å³ per atom, 4.10 g/cm³", "Neighbours: Al has 4 Sb at 2.70 Å [tetrahedron]. Sb has 4 Al at 2.70 Å [tetrahedron].", "Formation energy: −0.170 eV per atom, from fcc Al (space group Fm-3m) and rhombohedral Sb (space group R-3m).", "Magnetism: no moments survive from a start with parallel spins.", "Band gap (PBE): 1.23 eV, indirect, from Γ to L. The least direct gap is 1.27 eV, at Γ."]}, "run_times": {"this_calculation": ["VASP, PBE single point, 2 runs (2 atoms): 9 s (7×7×7 k-mesh) and 46 s (5×5×5 k-mesh, spin-polarised, light settings) on 16 vCPUs (AMD EPYC).", "The learned potential PET-OMat, finite-difference Hessian to precondition DFT's relaxation (2 atoms): 9 s on 4 vCPUs (AMD EPYC).", "VASP, PBE relaxation (2 atoms, 5×5×5 k-mesh, 2 steps): 12 s on 16 vCPUs (AMD EPYC).", "VASP, PBE single point with band energies (2 atoms, 5×5×5 k-mesh, bands at 69 k-points): 17 s on 16 vCPUs (Intel Xeon).", "Together these used 23 vCPU-minutes."]}}